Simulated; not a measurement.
{"series": "Capture at the (-2/-3) level of B_Si in β-Si₃N₄, alone and with a neighbouring defect", "what_changes": "the neighbour", "about": "These values are gathered from the members' own records, and the series may have further members that aren't given here. A pair of members is compared in the methods that have both. The methods disagree on it if two put it in opposite orders, each by more than any stated margin, and it's otherwise too close to tell if one is within that margin. Signs are counted likewise. A percentage is null where the mean size is within the margin. Agreement between methods doesn't show that they're right.", "quantities": [{"quantity": "the level above the valence band, in eV", "methods_and_checks": ["DFT, in supercells of 120 to 224 sites, with the screened hybrid HSE06, r²SCAN with 1/ε∞ of exact exchange (DD-r²SCAN), the middle-range hybrid HISS and plain r²SCAN. Each has its own band edges and its own curves, along the line between the two charges' minima. A small v is a vacancy. HSE06's levels passed their lab check, missing 55 measured ones, mostly in Si, Ge and GaN, by 0.13 eV on average (10% of the gap), while HISS's and r²SCAN's failed it. HSE06's differences within a host missed by 0.14 eV, nearly their own mean size, its only three in oxides were about 0.4 eV too shallow, and no gate oxide or silicon nitride was checked."], "members": [{"member": "B_Si–C_Si", "note": "Its own record has further notes.", "HSE06": 4.77, "DD-r²SCAN": 5.35, "HISS": 5.26, "r²SCAN": 4.23}, {"member": "B_Si–Mg_Si", "note": "Its own record has further notes.", "HSE06": 2.63, "DD-r²SCAN": 3.27, "HISS": 3.2, "r²SCAN": 2.06}, {"member": "B_Si–P_Si", "note": "-3 is never the stable charge. Its own record has further notes. In B_Si–P_Si(-2), P has left its site. In B_Si–P_Si(-3), P has left its site.", "HSE06": 5.61, "DD-r²SCAN": 6.09, "HISS": 6.15, "r²SCAN": 4.89}, {"member": "B_Si–Hf_Si", "note": "Its own record has further notes.", "HSE06": 5.44, "DD-r²SCAN": 6.13, "HISS": 6.11, "r²SCAN": 4.84}], "agreement": {"margin": 0.03, "all methods": {"on_each_member's_sign": {"agree": 4, "disagree": 0}, "on_each_pair's_order": {"agree": 5, "disagree": 1}}, "DD-r²SCAN against HSE06": {"on_each_member's_sign": {"agree": 4, "disagree": 0}, "on_each_pair's_order": {"agree": 5, "disagree": 1}, "mean_difference": 0.597, "mean_absolute_difference_as_percent_of_the_mean_size": 13.0, "mean_absolute_difference_in_changes_between_members_as_percent_of_their_mean_size": 7.2}, "HISS against HSE06": {"on_each_member's_sign": {"agree": 4, "disagree": 0}, "on_each_pair's_order": {"agree": 6, "disagree": 0}, "mean_difference": 0.568, "mean_absolute_difference_as_percent_of_the_mean_size": 12.3, "mean_absolute_difference_in_changes_between_members_as_percent_of_their_mean_size": 5.9}, "r²SCAN against HSE06": {"on_each_member's_sign": {"agree": 4, "disagree": 0}, "on_each_pair's_order": {"agree": 6, "disagree": 0}, "mean_difference": -0.608, "mean_absolute_difference_as_percent_of_the_mean_size": 13.2, "mean_absolute_difference_in_changes_between_members_as_percent_of_their_mean_size": 5.9}}}, {"quantity": "the mean of the two charges' relaxation energies, in eV", "methods_and_checks": ["DFT, in supercells of 120 to 224 sites, with the screened hybrid HSE06, r²SCAN with 1/ε∞ of exact exchange (DD-r²SCAN), the middle-range hybrid HISS and plain r²SCAN. Each has its own band edges and its own curves, along the line between the two charges' minima. A small v is a vacancy. These missed their lab check: 20 in HSE06, mostly in GaN, were too large by 0.17 eV on average (53% of their mean), as an offset and not a factor, though changes within a host were good to 28%."], "members": [{"member": "B_Si–C_Si", "note": "Its own record has further notes.", "HSE06": 2.23, "DD-r²SCAN": 2.42, "HISS": 2.47, "r²SCAN": 2.15}, {"member": "B_Si–Mg_Si", "note": "Its own record has further notes.", "HSE06": 0.89, "DD-r²SCAN": 0.97, "HISS": 1.01}, {"member": "B_Si–P_Si", "note": "-3 is never the stable charge. Its own record has further notes. In B_Si–P_Si(-2), P has left its site. In B_Si–P_Si(-3), P has left its site. HSE06's, DD-r²SCAN's, HISS's and r²SCAN's rest on an extended curve.", "HSE06": 1.8, "DD-r²SCAN": 1.98, "HISS": 2.07, "r²SCAN": 1.69}, {"member": "B_Si–Hf_Si", "note": "Its own record has further notes.", "HSE06": 1.44, "DD-r²SCAN": 1.5, "HISS": 1.56, "r²SCAN": 1.37}]}, {"quantity": "the classical barrier to capturing an electron, in eV, where the level is in the gap and the curves give one under 2.5", "methods_and_checks": ["DFT, in supercells of 120 to 224 sites, with the screened hybrid HSE06, r²SCAN with 1/ε∞ of exact exchange (DD-r²SCAN), the middle-range hybrid HISS and plain r²SCAN. Each has its own band edges and its own curves, along the line between the two charges' minima. A small v is a vacancy. These missed their lab check: half of 16 in HSE06 were 0.12 to 2.3 eV where the measured activation energy is under 0.09, so a high one doesn't show that the real capture is slow."], "members": [{"member": "B_Si–C_Si", "note": "Its own record has further notes."}, {"member": "B_Si–Mg_Si", "note": "Its own record has further notes."}, {"member": "B_Si–P_Si", "note": "-3 is never the stable charge. Its own record has further notes. In B_Si–P_Si(-2), P has left its site. In B_Si–P_Si(-3), P has left its site."}, {"member": "B_Si–Hf_Si", "note": "Its own record has further notes.", "DD-r²SCAN": 0.07}]}, {"quantity": "the classical barrier to capturing a hole, in eV, where the level is in the gap and the curves give one under 2.5", "methods_and_checks": ["DFT, in supercells of 120 to 224 sites, with the screened hybrid HSE06, r²SCAN with 1/ε∞ of exact exchange (DD-r²SCAN), the middle-range hybrid HISS and plain r²SCAN. Each has its own band edges and its own curves, along the line between the two charges' minima. A small v is a vacancy. These missed their lab check: half of 16 in HSE06 were 0.12 to 2.3 eV where the measured activation energy is under 0.09, so a high one doesn't show that the real capture is slow."], "members": [{"member": "B_Si–C_Si", "note": "Its own record has further notes. HSE06's is 1.6 to over 2.5, by where the extension begins. HISS's and r²SCAN's rest on an extended curve. In HSE06 the range of the hole's barrier includes an extension from a point at which two orbitals seem to mix, which tends to be too high."}, {"member": "B_Si–Mg_Si", "note": "Its own record has further notes. HSE06's, DD-r²SCAN's, HISS's and r²SCAN's rest on an extended curve."}, {"member": "B_Si–P_Si", "note": "-3 is never the stable charge. Its own record has further notes. In B_Si–P_Si(-2), P has left its site. In B_Si–P_Si(-3), P has left its site. HSE06's is not found, as the level stops moving."}, {"member": "B_Si–Hf_Si", "note": "Its own record has further notes. HSE06's is over 2.5. r²SCAN's rests on an extended curve."}]}]}